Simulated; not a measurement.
{"formula": "TlReCl6", "space_group": "R-3", "property": "Bader charges", "method": {"name": "r²SCAN+rVV10, with Bader's analysis of the density", "program": "our DFT code", "known_error": "In our tests on over 100 crystals, our DFT code's and VASP's mean charges of an element differed by 0.01 e in the median, and by about 0.3 e at most, in perchlorates, where our DFT code's match a calculation with all the electrons."}, "notes": ["A Bader charge is not an oxidation state: in a salt it's usually smaller, and in an alloy it also counts how the atoms share the space.", "Our own script averages the atoms' charges, and gives any maximum of the density on a bond between two like atoms of a non-metal or metalloid to those atoms.", "Electrons between the atoms, as in an electride, count as an atom's unless the density has a maximum there.", "The values leave out spin–orbit coupling.", "The remaining notes are on the crystal's structure and ground state.", "Without a U, r²SCAN+rVV10 can turn an insulating oxide or halide with moments into a metal.", "The magnetic orders were compared without spin–orbit coupling, which is strong on Re, and can change which is lowest.", "r²SCAN+rVV10 can give a metal moments that are too large, or that the real one lacks, and can choose the wrong order."], "caution": "The crystal's structure or ground state is in some doubt; see the notes after the results.", "structure": {"cell": {"a": 9.135, "c": 8.219}, "sites": [["Tl", "3a", 0, 0, 0], ["Re", "3b", 0, 0, 0.5], ["Cl", "18f", 0.0529, 0.2267, 0.6649]], "relaxed_in": "r²SCAN+rVV10", "starting_structure": "a calculated one, made by putting other elements into a structure from the Materials Project or the Crystallography Open Database and relaxing it with the learned potential PET-OMat"}, "values": {"mean_charges_e": {"Tl": 0.82, "Re": 1.98, "Cl": -0.47}, "mean_basin_volumes_Å3": {"Tl": 29.4, "Re": 12.3, "Cl": 26.0}}, "ground_state": {"method": "r²SCAN+rVV10", "program": "our DFT code", "energy_above_hull_meV_per_atom": 9, "magnetic_order": "ferromagnetic"}, "notes_on_the_results": {"notes": ["The remaining notes are on the crystal's structure and ground state.", "The crystal's strongest bonds, judged by their lengths, formed chains before its relaxation, and now form a three-dimensional network.", "The Re ions lie on a symmetry axis and, by a rough count from the net moment, may have their d level partly filled. Uniform strains that split it led to no clearly lower state, but no run started from a Jahn–Teller distortion that alternates from ion to ion. So r²SCAN+rVV10 could have missed a gap that needs such a distortion, or an order of the orbitals or charges.", "Spin–orbit coupling takes the ground state's density of states at the Fermi level from 0.58 to 0.45 per eV per atom."]}, "run_times": {"this_property": ["Our DFT code, r²SCAN+rVV10 single point with Bader charges (8 atoms, 1,024 k-points, spin-polarised): 62 s on 16 vCPUs (Intel Xeon)."]}}